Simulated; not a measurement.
{"formula": "Cs3Sn2GeBr9", "space_group": "P-3m1", "property": "refractive index and optical absorption", "method": {"name": "r²SCAN+rVV10 by independent particles, moved to HSE06's gap, without excitons, local fields, phonons or spin–orbit coupling", "program": "dft", "known_error": "In our tests on 54 crystals with direct gaps over 1.2 eV, it missed the refractive index measured below the gap by 3% on average, while Abbe numbers were about a quarter too high, and absorption near the edge was often only half the measured."}, "notes": ["The onsets share the error of HSE06's gap. In our tests on 31 oxides and halides of Zn, Cd, Ga, In, Ge, Sn or Sb, HSE06's gap was nearly always narrower than the measured one, by 0.55 eV on average.", "If this is a halide perovskite, its gap with the coupling is far too narrow: in our tests by 0.5 eV with germanium, and in static cubic cells by 1.1 to 2.1 with tin and 1.5 with lead.", "The remaining notes are on the crystal's structure and ground state.", "The ground state's two gaps alone don't show whether spin–orbit coupling has inverted the bands.", "With spin–orbit coupling a gap in r²SCAN+rVV10 is usually too narrow, unless the bands are inverted, so it needn't be nearer the real one than the gap without."], "caution": "Some of these results are doubtful; see the notes after them.", "values": {"refractive_index_at_long_wavelengths": 2.59, "electronic_permittivity": 6.69, "refractive_index_at_589_nm": 2.81, "birefringence_at_long_wavelengths": 0.004, "birefringence_at_589_nm": 0.002, "abbe_number": null, "onset_of_direct_absorption_at_1_per_μm_eV": 0.79, "onset_above_band_gap_eV": 0.04, "onset_of_direct_absorption_at_10_per_μm_eV": 1.88, "direct_absorption_at_589_nm_per_μm": 14, "efficiency_of_an_ideal_solar_cell_0.5_μm_thick_by_direct_absorption_percent": 23.6}, "structure": {"cell": {"a": 8.024, "c": 9.83}, "sites": [["Cs", "1a", 0, 0, 0], ["Cs", "2d", "1/3", "2/3", 0.3359], ["Sn", "2d", "1/3", "2/3", 0.8261], ["Ge", "1b", 0, 0, 0.5], ["Br", "3e", 0.5, 0, 0], ["Br", "6i", 0.1617, 0.8383, 0.6609]], "relaxed_in": "r²SCAN+rVV10", "starting_structure": "a calculated one from the Alexandria database"}, "ground_state": {"method": "r²SCAN+rVV10", "program": "dft", "energy_above_hull_meV_per_atom": 15, "magnetic_order": "none"}, "notes_on_the_results": {"notes": ["Every transition is moved up by 0.28 eV, which makes the least direct gap 0.75 eV, as in HSE06. That is also its band gap.", "The transition across r²SCAN+rVV10's least direct gap, at A, is allowed: its Kane energy 2|p|²/m is 10.83 eV, as a mean over polarisations. That is summed over the 3 transitions within about 0.03 eV of the lowest.", "The polarisations' onsets lie close together: their spread, from where one reaches 1 per μm to where all do, is 0.01 eV.", "Up to 8 eV, the mean ε₂, smoothed by 0.1 eV, has peaks of 5.8 at 2.5 eV and 3.6 at 5.1 eV.", "Light of 589 nm lies above the direct gap, so the index there is the real part of a complex one, which we haven't tested and which can change fast with the wavelength. The mean index doesn't rise from 656 nm to 486, where it is 2.77 and 2.53, so it has no Abbe number.", "Sunlight (AM1.5G) offers 57.7 mA/cm² above the band gap of 0.75 eV, of which a film 500 nm thick on a mirror, with no reflection at its front, absorbs 54.7. With only the radiative loss of a perfect absorber with that gap, a film's efficiency would be 23.6%.", "Where absorption is strong near so narrow a direct gap, a small error in that gap changes the index greatly, even at long wavelengths. So the index, the permittivity and any birefringence may be far off.", "Spin–orbit coupling, which is left out, narrows the least direct gap by 0.31 eV, and may move the onsets by as much. A solar cell's efficiency could be far from this one.", "The remaining notes are on the crystal's structure and ground state.", "In r²SCAN+rVV10, a gap as narrow as this crystal's is often half the real one, or less."]}, "run_times": {"this_property": ["HSE06 single point with band energies (15 atoms, 36 k-points, bands at 1 k-point): 16 s on 16 vCPUs (AMD EPYC).", "r²SCAN+rVV10 single point with independent-particle optics (15 atoms, 72 k-points, 159 bands, k·p interpolation between the k-points): 80 s on 4 vCPUs (Intel Xeon).", "r²SCAN+rVV10 single point with independent-particle optics (15 atoms, 72 k-points, 1 k-point for the optics, 21 empty bands): 54 s on 4 vCPUs (Intel Xeon).", "Together these used 13 vCPU-minutes."]}}